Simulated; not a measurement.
{"series": "recombinative desorption, as the reaction changes (crystal: Si; face: (001)-2×1; cover of the other sites: Cl; site: the two atoms of one dimer; site's atoms: Si and Ge)", "what_changes": "the reaction", "about": "These values are gathered from the members' own records, and the series may have further members that aren't given here. A pair of members is compared in the methods that have both. The methods disagree on it if two put it in opposite orders, each by more than any stated margin, and it's otherwise too close to tell if one is within that margin. Signs are counted likewise. A percentage is null where the mean size is within the margin. Agreement between methods doesn't show that they're right.", "quantities": [{"quantity": "the barrier from the lowest earlier minimum on the surface to the saddle, in eV", "methods_and_checks": ["Plane-wave PAW DFT on slabs in the DFT code, with no zero-point terms. A learned potential proposed the structures, r²SCAN+rVV10 converged them, and any other method is a single point on those. This sort of step missed our check against measurements. Against 6 measured barriers to the desorption of H₂ from Si, Ge and diamond, and of HCl and HBr from Ge, with zero-point terms added and the lowest of our mechanisms for each, r²SCAN+rVV10 was off by 0.33 eV on average (15% of their mean size), and too high in 4. On the same structures the error was 0.34 eV (15%) in HSE06-D3(BJ), 0.43 eV (19%) in rev-vdW-DF2, 0.49 eV (21%) in RPBE. Of 8 differences over 0.3 eV between those cases, r²SCAN+rVV10 had the right sign in 8, and was off by 0.63 eV (39%) on average. Most of the references rest on desorption peaks with an assumed prefactor, and are uncertain by about 15%. The largest misses, on diamond, are each for one mechanism. RPBE has no dispersion term, so can put a state that dispersion binds, as it does a large adsorbed molecule, far too high. The methods' agreement is therefore also counted without it. A value “on a cluster” is a hybrid's on the slab, corrected to the named method on a cluster that is cut from it, and so isn't independent of that hybrid's."], "members": [{"member": "Cl* + H* → HCl(g), at the two atoms of one dimer (Si–Cl and Ge–H)", "r²SCAN+rVV10": 2.17, "CCSD(T) on a cluster": 2.25, "HSE06-D3(BJ)": 2.11, "rev-vdW-DF2": 1.88, "RPBE": 1.89, "ωB97M-V": 2.24}, {"member": "H* + H* → H₂(g), at the two atoms of one dimer (Si–H and Ge–H)", "note": "Its own record lists a doubt.", "r²SCAN+rVV10": 2.25, "CCSD(T) on a cluster": 2.51, "HSE06-D3(BJ)": 2.25, "rev-vdW-DF2": 2.03, "RPBE": 2.06, "ωB97M-V": 2.5}], "agreement": {"margin": 0.03, "all methods but CCSD(T) on a cluster and RPBE": {"on_each_member's_sign": {"agree": 2, "disagree": 0}, "on_each_pair's_order": {"agree": 1, "disagree": 0}}, "all methods": {"on_each_member's_sign": {"agree": 2, "disagree": 0}, "on_each_pair's_order": {"agree": 1, "disagree": 0}}, "HSE06-D3(BJ) against r²SCAN+rVV10": {"on_each_member's_sign": {"agree": 2, "disagree": 0}, "on_each_pair's_order": {"agree": 1, "disagree": 0}, "mean_difference": -0.03, "mean_absolute_difference_as_percent_of_the_mean_size": 1.4, "mean_absolute_difference_in_changes_between_members_as_percent_of_their_mean_size": 75.0}, "rev-vdW-DF2 against r²SCAN+rVV10": {"on_each_member's_sign": {"agree": 2, "disagree": 0}, "on_each_pair's_order": {"agree": 1, "disagree": 0}, "mean_difference": -0.255, "mean_absolute_difference_as_percent_of_the_mean_size": 11.5, "mean_absolute_difference_in_changes_between_members_as_percent_of_their_mean_size": 87.5}, "ωB97M-V against r²SCAN+rVV10": {"on_each_member's_sign": {"agree": 2, "disagree": 0}, "on_each_pair's_order": {"agree": 1, "disagree": 0}, "mean_difference": 0.16, "mean_absolute_difference_as_percent_of_the_mean_size": 7.2, "mean_absolute_difference_in_changes_between_members_as_percent_of_their_mean_size": 225.0}, "CCSD(T) on a cluster against r²SCAN+rVV10": {"on_each_member's_sign": {"agree": 2, "disagree": 0}, "on_each_pair's_order": {"agree": 1, "disagree": 0}, "mean_difference": 0.17, "mean_absolute_difference_as_percent_of_the_mean_size": 7.7, "mean_absolute_difference_in_changes_between_members_as_percent_of_their_mean_size": 225.0}, "RPBE against r²SCAN+rVV10": {"on_each_member's_sign": {"agree": 2, "disagree": 0}, "on_each_pair's_order": {"agree": 1, "disagree": 0}, "mean_difference": -0.235, "mean_absolute_difference_as_percent_of_the_mean_size": 10.6, "mean_absolute_difference_in_changes_between_members_as_percent_of_their_mean_size": 112.5}}}, {"quantity": "the largest rise on the whole way from the reactants to the products, any desorption included, in eV", "methods_and_checks": ["Plane-wave PAW DFT on slabs in the DFT code, with no zero-point terms. A learned potential proposed the structures, r²SCAN+rVV10 converged them, and any other method is a single point on those. This sort of step missed our check against measurements. Against 6 measured barriers to the desorption of H₂ from Si, Ge and diamond, and of HCl and HBr from Ge, with zero-point terms added and the lowest of our mechanisms for each, r²SCAN+rVV10 was off by 0.33 eV on average (15% of their mean size), and too high in 4. On the same structures the error was 0.34 eV (15%) in HSE06-D3(BJ), 0.43 eV (19%) in rev-vdW-DF2, 0.49 eV (21%) in RPBE. Of 8 differences over 0.3 eV between those cases, r²SCAN+rVV10 had the right sign in 8, and was off by 0.63 eV (39%) on average. Most of the references rest on desorption peaks with an assumed prefactor, and are uncertain by about 15%. The largest misses, on diamond, are each for one mechanism. RPBE has no dispersion term, so can put a state that dispersion binds, as it does a large adsorbed molecule, far too high. The methods' agreement is therefore also counted without it. A value “on a cluster” is a hybrid's on the slab, corrected to the named method on a cluster that is cut from it, and so isn't independent of that hybrid's."], "members": [{"member": "Cl* + H* → HCl(g), at the two atoms of one dimer (Si–Cl and Ge–H)", "r²SCAN+rVV10": 2.65, "CCSD(T) on a cluster": 2.65, "HSE06-D3(BJ)": 2.6, "rev-vdW-DF2": 2.31, "RPBE": 1.89, "ωB97M-V": 2.74}, {"member": "H* + H* → H₂(g), at the two atoms of one dimer (Si–H and Ge–H)", "note": "Its own record lists a doubt.", "r²SCAN+rVV10": 2.25, "CCSD(T) on a cluster": 2.51, "HSE06-D3(BJ)": 2.25, "rev-vdW-DF2": 2.03, "RPBE": 2.06, "ωB97M-V": 2.5}], "agreement": {"margin": 0.03, "all methods but CCSD(T) on a cluster and RPBE": {"on_each_member's_sign": {"agree": 2, "disagree": 0}, "on_each_pair's_order": {"agree": 1, "disagree": 0}}, "all methods": {"on_each_member's_sign": {"agree": 2, "disagree": 0}, "on_each_pair's_order": {"agree": 0, "disagree": 1}}, "HSE06-D3(BJ) against r²SCAN+rVV10": {"on_each_member's_sign": {"agree": 2, "disagree": 0}, "on_each_pair's_order": {"agree": 1, "disagree": 0}, "mean_difference": -0.025, "mean_absolute_difference_as_percent_of_the_mean_size": 1.0, "mean_absolute_difference_in_changes_between_members_as_percent_of_their_mean_size": 12.5}, "rev-vdW-DF2 against r²SCAN+rVV10": {"on_each_member's_sign": {"agree": 2, "disagree": 0}, "on_each_pair's_order": {"agree": 1, "disagree": 0}, "mean_difference": -0.28, "mean_absolute_difference_as_percent_of_the_mean_size": 11.4, "mean_absolute_difference_in_changes_between_members_as_percent_of_their_mean_size": 30.0}, "ωB97M-V against r²SCAN+rVV10": {"on_each_member's_sign": {"agree": 2, "disagree": 0}, "on_each_pair's_order": {"agree": 1, "disagree": 0}, "mean_difference": 0.17, "mean_absolute_difference_as_percent_of_the_mean_size": 6.9, "mean_absolute_difference_in_changes_between_members_as_percent_of_their_mean_size": 40.0}, "CCSD(T) on a cluster against r²SCAN+rVV10": {"on_each_member's_sign": {"agree": 2, "disagree": 0}, "on_each_pair's_order": {"agree": 1, "disagree": 0}, "mean_difference": 0.13, "mean_absolute_difference_as_percent_of_the_mean_size": 5.3, "mean_absolute_difference_in_changes_between_members_as_percent_of_their_mean_size": 65.0}, "RPBE against r²SCAN+rVV10": {"on_each_member's_sign": {"agree": 2, "disagree": 0}, "on_each_pair's_order": {"agree": 0, "disagree": 1}, "mean_difference": -0.475, "mean_absolute_difference_as_percent_of_the_mean_size": 19.4, "mean_absolute_difference_in_changes_between_members_as_percent_of_their_mean_size": 142.5}}}, {"quantity": "the reaction energy, in eV", "methods_and_checks": ["Plane-wave PAW DFT on slabs in the DFT code, with no zero-point terms. A learned potential proposed the structures, r²SCAN+rVV10 converged them, and any other method is a single point on those. This sort of step missed our check against measurements. Against 6 measured barriers to the desorption of H₂ from Si, Ge and diamond, and of HCl and HBr from Ge, with zero-point terms added and the lowest of our mechanisms for each, r²SCAN+rVV10 was off by 0.33 eV on average (15% of their mean size), and too high in 4. On the same structures the error was 0.34 eV (15%) in HSE06-D3(BJ), 0.43 eV (19%) in rev-vdW-DF2, 0.49 eV (21%) in RPBE. Of 8 differences over 0.3 eV between those cases, r²SCAN+rVV10 had the right sign in 8, and was off by 0.63 eV (39%) on average. Most of the references rest on desorption peaks with an assumed prefactor, and are uncertain by about 15%. The largest misses, on diamond, are each for one mechanism. RPBE has no dispersion term, so can put a state that dispersion binds, as it does a large adsorbed molecule, far too high. The methods' agreement is therefore also counted without it. A value “on a cluster” is a hybrid's on the slab, corrected to the named method on a cluster that is cut from it, and so isn't independent of that hybrid's."], "members": [{"member": "Cl* + H* → HCl(g), at the two atoms of one dimer (Si–Cl and Ge–H)", "r²SCAN+rVV10": 2.65, "CCSD(T) on a cluster": 2.65, "HSE06-D3(BJ)": 2.6, "rev-vdW-DF2": 2.31, "RPBE": 1.89, "ωB97M-V": 2.74}, {"member": "H* + H* → H₂(g), at the two atoms of one dimer (Si–H and Ge–H)", "note": "Its own record lists a doubt.", "r²SCAN+rVV10": 1.88, "CCSD(T) on a cluster": 1.95, "HSE06-D3(BJ)": 1.86, "rev-vdW-DF2": 1.54, "RPBE": 1.39, "ωB97M-V": 2.02}], "agreement": {"margin": 0.03, "all methods but CCSD(T) on a cluster and RPBE": {"on_each_member's_sign": {"agree": 2, "disagree": 0}, "on_each_pair's_order": {"agree": 1, "disagree": 0}}, "all methods": {"on_each_member's_sign": {"agree": 2, "disagree": 0}, "on_each_pair's_order": {"agree": 1, "disagree": 0}}, "HSE06-D3(BJ) against r²SCAN+rVV10": {"on_each_member's_sign": {"agree": 2, "disagree": 0}, "on_each_pair's_order": {"agree": 1, "disagree": 0}, "mean_difference": -0.035, "mean_absolute_difference_as_percent_of_the_mean_size": 1.5, "mean_absolute_difference_in_changes_between_members_as_percent_of_their_mean_size": 3.9}, "rev-vdW-DF2 against r²SCAN+rVV10": {"on_each_member's_sign": {"agree": 2, "disagree": 0}, "on_each_pair's_order": {"agree": 1, "disagree": 0}, "mean_difference": -0.34, "mean_absolute_difference_as_percent_of_the_mean_size": 15.0, "mean_absolute_difference_in_changes_between_members_as_percent_of_their_mean_size": 0.0}, "ωB97M-V against r²SCAN+rVV10": {"on_each_member's_sign": {"agree": 2, "disagree": 0}, "on_each_pair's_order": {"agree": 1, "disagree": 0}, "mean_difference": 0.115, "mean_absolute_difference_as_percent_of_the_mean_size": 5.1, "mean_absolute_difference_in_changes_between_members_as_percent_of_their_mean_size": 6.5}, "CCSD(T) on a cluster against r²SCAN+rVV10": {"on_each_member's_sign": {"agree": 2, "disagree": 0}, "on_each_pair's_order": {"agree": 1, "disagree": 0}, "mean_difference": 0.035, "mean_absolute_difference_as_percent_of_the_mean_size": 1.5, "mean_absolute_difference_in_changes_between_members_as_percent_of_their_mean_size": 9.1}, "RPBE against r²SCAN+rVV10": {"on_each_member's_sign": {"agree": 2, "disagree": 0}, "on_each_pair's_order": {"agree": 1, "disagree": 0}, "mean_difference": -0.625, "mean_absolute_difference_as_percent_of_the_mean_size": 27.6, "mean_absolute_difference_in_changes_between_members_as_percent_of_their_mean_size": 35.1}}}]}